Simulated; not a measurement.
{"formula": "BaZnOTe", "space_group": "P3m1", "property": "a calculation that gave no result", "of": {"calculation": "a switching path"}, "method": {"name": "a switching path, for the crystal as relaxed in r²SCAN+rVV10", "program": "The DFT code for the ground state"}, "notes": ["The remaining notes are on the crystal's structure and ground state.", "The gap of an oxide of Zn, Cd, In or tetravalent Sn in r²SCAN+rVV10 is often half the real one.", "With spin–orbit coupling a gap in r²SCAN+rVV10 is usually too narrow, so it needn't be nearer the real one than the gap without."], "structure": {"cell": {"a": 4.319, "c": 6.237}, "sites": [["Ba", "1a", 0, 0, 0], ["Zn", "1b", "1/3", "2/3", 0.4026], ["O", "1b", "1/3", "2/3", 0.0997], ["Te", "1c", "2/3", "1/3", 0.5599]], "relaxed_in": "r²SCAN+rVV10", "starting_structure": "a calculated one from the Alexandria database"}, "ground_state": {"method": "r²SCAN+rVV10", "program": "dft", "energy_above_hull_meV_per_atom": 48, "magnetic_order": "none"}, "notes_on_the_results": {"notes": ["The polarisation would be the change from a reference, a non-polar structure halfway to the reversed crystal, and each near one that DFT was given couldn't be relaxed, or changed too far as it relaxed. The search went on to far references, which take a large shear, or a shift of over 1.2 Å for some atom or 0.56 Å as a root mean square, but any that DFT was given couldn't be relaxed, or changed too far as it relaxed.", "The remaining notes are on the crystal's structure and ground state.", "Another structure of this formula, one from Alexandria in space group P6_3mc, lies 14 meV per atom below the crystal."]}, "run_times": {"this_calculation": ["r²SCAN+rVV10 relaxation, 3 runs (4 atoms): from 7 s (252 k-points, 4 steps) to 15 s (84 k-points, 13 steps) on 4 vCPUs (AMD EPYC), summing to 32 s.", "r²SCAN+rVV10 relaxation, 2 runs (4 atoms, 6 steps): 6 s (336 k-points) and 43 s (1,920 k-points) on 16 vCPUs.", "r²SCAN+rVV10 single point (4 atoms, 576 k-points): 6 s on 4 vCPUs (AMD EPYC).", "Together these used 16 vCPU-minutes."]}}